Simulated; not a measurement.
{"formula": "Cs4SrPb3F12", "space_group": "Im-3m", "property": "effective masses", "method": {"name": "r²SCAN without spin–orbit coupling or phonons, as the bare bands' conductivity masses, averaged over each edge's carriers at 300 K", "program": "The DFT code and BoltzTraP2 26.3.1", "known_error": "Without spin–orbit coupling, masses in compounds of Tl, Pb, Bi, Po or At can be far off, and in our tests on two lead chalcogenides were about four times the measured ones or more."}, "notes": ["The distance to the next band is the least at one k-point, among the states within 0.1 eV of the edge.", "Spin–orbit coupling on its heavy atoms can change the masses markedly.", "The calculated cell is nearly 4 copies of a smaller one. That folds the bands, so the next band can be the same one, brought from another wavevector.", "The remaining notes are on the crystal's structure and ground state.", "Without spin–orbit coupling, the gap in r²SCAN of a halide of Tl or Pb is typically about 10% too narrow.", "With spin–orbit coupling a gap in r²SCAN is usually too narrow, so it needn't be nearer the real one than the gap without."], "values": {"electron_mass_mₑ": 0.61, "electron_density_of_states_mass_mₑ": 1.3, "effective_density_of_conduction_states_at_300_K_per_cm3": 3.8e+19, "distance_to_the_next_conduction_band_eV": 0.0, "hole_mass_mₑ": 0.67, "hole_density_of_states_mass_mₑ": 0.63, "effective_density_of_valence_states_at_300_K_per_cm3": 1.3e+19, "distance_to_the_next_valence_band_eV": 1.41}, "structure": {"cell": {"a": 9.635}, "sites": [["Cs", "8c", 0.25, 0.25, 0.25], ["Sr", "2a", 0, 0, 0], ["Pb", "6b", 0, 0.5, 0.5], ["F", "12d", 0.25, 0, 0.5], ["F", "12e", 0.2476, 0, 0]], "relaxed_in": "r²SCAN", "starting_structure": "a calculated one from the Alexandria database"}, "ground_state": {"method": "r²SCAN", "program": "dft", "energy_above_hull_meV_per_atom": 16, "magnetic_order": "none"}, "notes_on_the_results": {"notes": ["Three bands meet at the conduction bottom, to within 5 meV."]}, "run_times": {"this_property": ["r²SCAN single point with band energies (20 atoms, 3×3×3 k-mesh, bands at 10 k-points): 20 s on 4 vCPUs (Intel Xeon).", "r²SCAN single point with band energies, 5 runs (20 atoms, 3×3×3 k-mesh): from 18 s (bands at 60 k-points) to 47 s (bands at 320 k-points) on 16 vCPUs (Intel Xeon), summing to 2.3 min.", "BoltzTraP2, band interpolation and Boltzmann transport (20 atoms, 4 bands, 203 irreducible k-points): 4 s on 4 vCPUs (AMD EPYC).", "Together these used 38 vCPU-minutes."]}}